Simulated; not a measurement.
{"formula": "CaV2O6", "space_group": "C2/c", "property": "refractive index and optical absorption", "method": {"name": "r²SCAN by independent particles, moved to HSE06's gap, without excitons, local fields, phonons or spin–orbit coupling", "program": "dft", "known_error": "In our tests on 54 crystals with direct gaps over 1.2 eV, it missed the refractive index measured below the gap by 3% on average, while Abbe numbers were about a quarter too high, and absorption near the edge was often only half the measured."}, "notes": ["The onsets share the error of HSE06's gap. In our tests on 35 oxides of early transition metals to which it gave over 4 eV, HSE06's gap was always wider than the measured one, mostly an edge of absorption, by 1.0 eV on average.", "Coordinates of k are in the reciprocal axes of the conventional cell.", "The remaining notes are on the crystal's structure and ground state.", "In our tests on thirteen oxides of pentavalent V, the gap in r²SCAN was from 13% narrower than the measured one to 30% wider, and more often wider."], "values": {"refractive_index_at_long_wavelengths": 1.9, "electronic_permittivity": 3.62, "refractive_index_at_589_nm": 1.96, "refractive_index_at_589_nm_by_polarisation": {"at 12° from c": 1.92, "at 31° from a": 1.95, "along b": 2.0}, "birefringence_at_long_wavelengths": 0.086, "birefringence_at_589_nm": 0.087, "abbe_number": 22, "onset_of_direct_absorption_at_1_per_μm_eV": 4.77, "onset_above_band_gap_eV": 0.07, "onset_of_direct_absorption_at_10_per_μm_eV": 4.94, "direct_absorption_at_589_nm_per_μm": 0, "efficiency_of_an_ideal_solar_cell_0.5_μm_thick_by_direct_absorption_percent": 0.0}, "structure": {"cell": {"a": 10.572, "b": 9.799, "c": 5.902, "beta": 109.81}, "sites": [["Ca", "4e", 0, 0.1074, 0.25], ["V", "8f", 0.2011, 0.4204, 0.2384], ["O", "8f", 0.1311, 0.0672, 0.6533], ["O", "8f", 0.1397, 0.4968, 0.4537], ["O", "8f", 0.1551, 0.2601, 0.2099]], "relaxed_in": "r²SCAN", "starting_structure": "a calculated one from the Alexandria database"}, "ground_state": {"method": "r²SCAN", "program": "dft", "energy_above_hull_meV_per_atom": 7, "magnetic_order": "none"}, "notes_on_the_results": {"notes": ["Every transition is moved up by 1.20 eV, which makes the least direct gap 4.75 eV, as in HSE06. The band gap in HSE06 is 4.70 eV, and without phonons nothing is absorbed between the two.", "The transition across r²SCAN's least direct gap, at a point near k = (0.22, 0, 0.45), is weak: its Kane energy 2|p|²/m is 0.13 eV, as a mean over polarisations. The first transition at that point whose mean Kane energy is 1 eV or more lies 0.87 eV higher.", "Some polarisation reaches 1 per μm at 4.75 eV, and at 4.88 eV all of them do, a spread of 0.13 eV. The first polarisation lies at 27° from c and the last at 45° from a, 88° apart.", "Up to 12 eV, the mean ε₂, smoothed, has 5 peaks, of which the lowest in energy and the most prominent are 5.1 at 5.7 eV, 4.2 at 8.2 eV, 5.0 at 8.9 eV and 3.2 at 10.4 eV.", "The remaining notes are on the crystal's structure and ground state.", "The crystal lies 7 meV per atom above another structure of this formula, one from the Materials Project in space group C2/m."]}, "run_times": {"this_property": ["HSE06 single point with band energies (18 atoms, 18 k-points, bands at 6 k-points): 17 s on 16 vCPUs (AMD EPYC).", "r²SCAN single point with independent-particle optics, 2 runs (18 atoms, 60 k-points): 21 s (1 k-point for the optics, 64 empty bands) and 5.9 min (90 empty bands) on 4 vCPUs (AMD EPYC).", "Together these used 30 vCPU-minutes."]}}